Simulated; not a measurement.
{"formula": "Cs2HfMo3O12", "space_group": "C2/c", "property": "electric field gradients and quadrupole couplings", "method": {"name": "r²SCAN", "program": "dft", "known_error": "In our tests on 74 crystals, 83 quadrupole couplings of various elements lay typically 10% from the measured ones, and within 25% four times in five, though small ones can be far off."}, "notes": ["The gradients are for atoms at rest. Vzz is the tensor's principal value of largest size. A coupling is the size of eQVzz/h, for the isotope's tabulated quadrupole moment Q (Stone, IAEA, INDC(NDS)-0833, 2021). A site's number counts its element's sites in the structure's order.", "Spin–orbit coupling is left out, which can move the gradients at and beside Hf. In our tests it moved some heavy elements' by next to nothing, and Bi's in Bi₂Se₃ by over half.", "The remaining notes are on the crystal's structure and ground state.", "In a wide-gap oxide of Ti, V, Nb, Ta, Mo or W, the gap in r²SCAN is typically 0 to 15% below the measured edge of absorption, by our tests."], "caution": "Some of these results are doubtful; see the notes after them.", "structure": {"cell": {"a": 19.428, "b": 6.985, "c": 10.799, "beta": 105.45}, "sites": [["Cs", "8f", 0.1665, 0.4666, 0.0649], ["Hf", "4a", 0, 0, 0], ["Mo", "4e", 0, 0.6129, 0.25], ["Mo", "8f", 0.1305, 0.096, 0.32], ["O", "8f", 0.0105, 0.2407, 0.8928], ["O", "8f", 0.0741, 0.4688, 0.2691], ["O", "8f", 0.0764, 0.1395, 0.4316], ["O", "8f", 0.0807, 0.0983, 0.1514], ["O", "8f", 0.1657, 0.1305, 0.8534], ["O", "8f", 0.2032, 0.2476, 0.3469]], "relaxed_in": "r²SCAN", "starting_structure": "a measured one from the Crystallography Open Database"}, "values": {"sites": {"Cs": {"Vzz_1e21_V_per_m2": 3.83, "asymmetry": 0.65, "isotope": "133Cs", "quadrupole_coupling_size_MHz": 0.318, "highest_NQR_line_MHz": 0.065}, "Hf": {"Vzz_1e21_V_per_m2": 7.97, "asymmetry": 0.92, "isotope": "177Hf", "quadrupole_coupling_size_MHz": 649, "highest_NQR_line_MHz": 126}, "Mo1": {"Vzz_1e21_V_per_m2": -1.26, "asymmetry": 0.93, "isotope": "95Mo", "quadrupole_coupling_size_MHz": 0.67, "highest_NQR_line_MHz": 0.179}, "Mo2": {"Vzz_1e21_V_per_m2": 5.25, "asymmetry": 0.76, "isotope": "95Mo", "quadrupole_coupling_size_MHz": 2.79, "highest_NQR_line_MHz": 0.768}, "O1": {"Vzz_1e21_V_per_m2": 3.48, "asymmetry": 0.71, "Vzz_axis": "towards a neighbouring Mo", "isotope": "17O", "quadrupole_coupling_size_MHz": 2.15, "highest_NQR_line_MHz": 0.598}, "O2": {"Vzz_1e21_V_per_m2": -2.2, "asymmetry": 0.14, "Vzz_axis": "at 81° to its shortest bond (to Mo)", "isotope": "17O", "quadrupole_coupling_size_MHz": 1.36, "highest_NQR_line_MHz": 0.406}, "O3": {"Vzz_1e21_V_per_m2": 3.38, "asymmetry": 0.57, "Vzz_axis": "towards a neighbouring Mo", "isotope": "17O", "quadrupole_coupling_size_MHz": 2.09, "highest_NQR_line_MHz": 0.594}, "O4": {"Vzz_1e21_V_per_m2": 3.55, "asymmetry": 0.55, "Vzz_axis": "towards a neighbouring Mo", "isotope": "17O", "quadrupole_coupling_size_MHz": 2.2, "highest_NQR_line_MHz": 0.627}, "O5": {"Vzz_1e21_V_per_m2": -1.88, "asymmetry": 0.53, "Vzz_axis": "at 76° to its shortest bond (to Mo)", "isotope": "17O", "quadrupole_coupling_size_MHz": 1.17, "highest_NQR_line_MHz": 0.333}, "O6": {"Vzz_1e21_V_per_m2": -2.34, "asymmetry": 0.05, "isotope": "17O", "quadrupole_coupling_size_MHz": 1.45, "highest_NQR_line_MHz": 0.434}}}, "ground_state": {"method": "r²SCAN", "program": "dft", "energy_above_hull_meV_per_atom": 0, "magnetic_order": "none"}, "notes_on_the_results": {"notes": ["By Löwdin's projections, O1's p orbital along the axis of Vzz holds 1.56 electrons, and the two across it 1.68 each on average; O3's p orbital along the axis of Vzz holds 1.56 electrons, and the two across it 1.67 each on average; O4's p orbital along the axis of Vzz holds 1.56 electrons, and the two across it 1.68 each on average. These counts move charge from anions to cations, so they compare only between sites with like neighbours, and to about 0.03 electron. In our tests an imbalance of under 0.2 electron followed the gradient poorly.", "Where the asymmetry is near 1, Vzz's sign and axis say little.", "The remaining notes are on the crystal's structure and ground state.", "The crystal's relaxation began in space group Cc with 36 atoms in the primitive cell, and ended within 0.03 Å of the higher symmetry of space group C2/c."]}, "run_times": {"this_property": ["r²SCAN single point with electric field gradients (36 atoms, 72 k-points): 40 s on 16 vCPUs (AMD EPYC).", "r²SCAN single point (36 atoms, 72 k-points): 46 s on 16 vCPUs (AMD EPYC).", "Together these used 23 vCPU-minutes."]}}